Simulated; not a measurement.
{"formula": "TaNb6Sb", "space_group": "Amm2", "property": "Bader charges", "method": {"name": "r²SCAN, with Bader's analysis of the density", "program": "our DFT code", "known_error": "In our tests on over 100 crystals, our DFT code's and VASP's mean charges of an element differed by 0.01 e in the median, and by about 0.3 e at most, in perchlorates, where our DFT code's match a calculation with all the electrons."}, "notes": ["Sites are numbered by element in the order of the structure's list, and are given only where an element's atoms differ by 0.05 e or more.", "A Bader charge is not an oxidation state: in a salt it's usually smaller, and in an alloy it also counts how the atoms share the space.", "Our own script averages the atoms' charges, and gives any maximum of the density on a bond between two like atoms of a non-metal or metalloid to those atoms.", "Electrons between the atoms, as in an electride, count as an atom's unless the density has a maximum there.", "The values leave out spin–orbit coupling."], "caution": "The crystal's structure or ground state is in some doubt; see the notes after the results.", "structure": {"cell": {"a": 4.714, "b": 6.622, "c": 9.382}, "sites": [["Ta", "2a", 0, 0, 0], ["Nb", "2a", 0, 0, 0.4847], ["Nb", "2b", 0.5, 0, 0.744], ["Nb", "4d", 0, 0.2302, 0.7424], ["Nb", "4e", 0.5, 0.2502, 0.9937], ["Sb", "2b", 0.5, 0, 0.2438]], "relaxed_in": "r²SCAN", "starting_structure": "a calculated one from the Alexandria database"}, "values": {"mean_charges_e": {"Ta": -0.03, "Nb": 0.19, "Sb": -1.09}, "charges_of_unlike_sites_e": {"Nb1": 0.17, "Nb2": 0.06, "Nb3": 0.22, "Nb4": 0.23}, "mean_basin_volumes_Å3": {"Ta": 18.9, "Nb": 17.3, "Sb": 23.6}}, "ground_state": {"method": "r²SCAN", "program": "our DFT code", "energy_above_hull_meV_per_atom": 76, "magnetic_order": "none"}, "notes_on_the_results": {"notes": ["The remaining notes are on the crystal's structure and ground state.", "The crystal lies 76 meV per atom above another structure of this formula, one built by analogy with a form of TaNb₆Sn, in space group Pm-3."]}, "run_times": {"this_property": ["Our DFT code, r²SCAN single point with Bader charges (8 atoms, 648 k-points): 89 s on 4 vCPUs (Intel Xeon)."]}}